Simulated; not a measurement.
{"formula": "Zr6FeTe2", "space_group": "P-62m", "property": "a calculation that gave no result", "of": {"calculation": "small strains"}, "method": {"name": "small strains, for the crystal as relaxed in r²SCAN", "program": "The DFT code for the ground state"}, "notes": ["The remaining notes are on the crystal's structure and ground state.", "r²SCAN can give a metal moments that are too large, or that the real one lacks, and can choose the wrong order."], "caution": "The crystal's structure or ground state is in some doubt; see the notes after the results.", "structure": {"cell": {"a": 7.766, "c": 3.68}, "sites": [["Zr", "3f", 0.4074, 0, 0], ["Zr", "3g", 0.7603, 0, 0.5], ["Fe", "1a", 0, 0, 0], ["Te", "2d", "1/3", "2/3", 0.5]], "relaxed_in": "r²SCAN", "starting_structure": "a measured one from the Crystallography Open Database"}, "ground_state": {"method": "r²SCAN", "program": "dft", "energy_above_hull_meV_per_atom": 0, "magnetic_order": "ferromagnetic", "kind_of_order_is_decided_in_this_method": false}, "notes_on_the_results": {"notes": ["A strained cell's calculation didn't finish.", "The remaining notes are on the crystal's structure and ground state.", "The magnetic order is undecided, since an order that lay near or below parallel spins in rougher runs has no final run on this structure.", "A distortion to a lower symmetry shifts atoms by up to 0.07 Å, which is averaged out in the structure that is given."]}, "run_times": {"this_calculation": ["r²SCAN relaxation in a fixed cell for the elastic constants, unfinished (36 atoms, 156 k-points, spin-polarised): 5.0 h on 16 vCPUs (AMD EPYC)."]}}